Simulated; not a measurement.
{"formula": "Rb6IBr5", "space_group": "C2/m", "property": "lattice thermal conductivity", "of": {"temperature_K": 300}, "method": {"name": "the phonons' Boltzmann equation with three-phonon, four-phonon and isotope scattering, and wave-like tunnelling between branches, on forces from r²SCAN+rVV10", "program": "The DFT code, phono3py 4.13 and FourPhonon 1.3, with our own scripts for the force constants", "known_error": "In our tests near 300 K, some in PBEsol, crystals that were too anharmonic for this method or had imaginary modes came out at 0.3 to 4 times the measured value."}, "notes": ["I and Br are ordered here on sites with like surroundings, over which a real sample may mix them at random. The conductivity is the ordered model's. Scattering by disorder is left out, so the disordered alloy's may be several times lower, above all where it mixes unlike masses.", "This cell is nearly made up of copies of a smaller one, whose branches it folds together, so tunnelling's share isn't settled. In our test, on structures that a learned potential relaxed and with its forces, practically pure MgO, Si and AlN in cells of 16 to 64 atoms got 11 to 25% less conductivity than in their own cells, and up to 22% of it counted as tunnelling, against under 1%.", "An element's sites are numbered in the order in which the structure lists them.", "Wavevectors q are in the reciprocal axes of the conventional cell. After ≡ comes the shortest equivalent one.", "The values leave out spin–orbit coupling.", "The remaining notes are on the crystal's structure and ground state.", "The gap of a halide in r²SCAN+rVV10 is typically 25 to 35% too narrow, by our tests.", "With spin–orbit coupling a gap in r²SCAN+rVV10 is usually too narrow, so it needn't be nearer the real one than the gap without."], "caution": "Some of these results are doubtful; see the notes after them.", "values": {"conductivity_W_per_m_K": null}, "structure": {"cell": {"a": 8.484, "b": 14.69, "c": 8.481, "beta": 109.51}, "sites": [["Rb", "4i", 0.2596, 0, 0.7449], ["Rb", "8j", 0.2421, 0.3276, 0.7439], ["I", "2a", 0, 0, 0], ["Br", "2d", 0, 0.5, 0.5], ["Br", "4g", 0, 0.3328, 0], ["Br", "4h", 0, 0.1631, 0.5]], "relaxed_in": "r²SCAN+rVV10", "starting_structure": "a calculated one from the Alexandria database"}, "ground_state": {"method": "r²SCAN+rVV10", "program": "dft", "energy_above_hull_meV_per_atom": 7, "magnetic_order": "none"}, "notes_on_the_results": {"notes": ["The conductivity isn't settled, since in displacements as large as thermal motion's at 300 K the cubic forces are 34.4% of the harmonic ones, and we trust force constants of the lattice at rest only up to 30%. Its phonons' widths are on average 4.0% of their frequencies. The fitted force constants give no imaginary phonon.", "The solution itself came to 1.86 W/(m K), as a mean over directions. That and the figures below may be far off, and count as no values. In our tests, crystals that were too anharmonic mostly came out at 0.4 to 0.9 times their measured conductivities, but CuI at 4 times. The force constants were fitted to the forces in 118 randomly displaced supercells, with Born charges found by perturbation theory with r²SCAN.", "By direction, the solution came to 1.94 W/(m K) along a, 1.77 along b and 1.95 along c, and its principal values are 1.77, 1.81 and 2.01. The lowest lies along b.", "The heat capacity is 0.99 MJ/(m³ K). In displacements as large as classical thermal motion's, the cubic forces are 34% of the harmonic ones. The strongest bonds set that figure, which says little of a loosely held atom. Over all the modes, most of which carry little heat, the phonons' widths are on average 4.0% of their frequencies, and would be 1.9% without four-phonon scattering. Four-phonon collisions make 23% of the scattering of those that carry the heat.", "Half of the heat is carried by phonons below 35 cm⁻¹, and nine tenths below 66, in a spectrum that reaches 126. Half is carried by free paths of over 10 nm, in modes that hold 6.9% of the heat capacity. Half is carried by phonons that are faster than 1.5 km/s, and half by those that live longer than 6.4 ps. These medians follow whichever modes still carry the heat, so more scattering can raise them.", "By frequency, in steps of 10 cm⁻¹ from zero, the shares of the heat are 5, 16, 20, 21, 14, 10, 7 and 5%, with 2% above 80. By branch, counted from the lowest at each wavevector, the first 6 carry 20, 16, 12, 6, 6 and 5%, and the other 30 together 34%.", "These are the 8 modes with the largest shares of the heat on this mesh of 810 wavevectors, each with its number of equivalent wavevectors, its frequency, speed and lifetime, and their joint share: branch 3 at q = (0, 0, 1/9), ×2, 11 cm⁻¹, 2.4 km/s, 52 ps, 0.7%; branch 1 at q = (1/9, 1/5, 0), ×4, 7 cm⁻¹, 1.3 km/s, 100 ps, 0.7%; branch 1 at q = (0, 1/5, 1/9), ×4, 7 cm⁻¹, 1.3 km/s, 99 ps, 0.7%; branch 3 at q = (1/9, 0, 0), ×2, 11 cm⁻¹, 2.4 km/s, 49 ps, 0.7%; branch 1 at q = (0, 1/5, 0), ×2, 5 cm⁻¹, 1.0 km/s, 260 ps, 0.7%; branch 1 at q = (1/9, 0, −1/9), ×2, 5 cm⁻¹, 0.99 km/s, 240 ps, 0.6%; branch 2 at q = (1/9, 0, −1/9), ×2, 6 cm⁻¹, 1.0 km/s, 220 ps, 0.6%; branch 2 at q = (0, 1/5, 1/9), ×4, 11 cm⁻¹, 2.7 km/s, 14 ps, 0.4%. The modes nearest Γ also stand for the longer waves that the mesh misses, so their shares, and those of the lowest frequencies, depend on the mesh. The four-phonon rates are sampled at random, so the lifetime and share of a mode that is scattered mostly that way can be far off.", "It would be 37% higher without four-phonon scattering, the same with one isotope of each element, and 2% lower by relaxation times, which treat every collision as resisting the flow. Tunnelling between modes gives 17% of it, or 0.33 W/(m K), which is left out of the shares of the heat above. Our own correction for the longest sound waves, which phono3py's mesh samples poorly, gives 3% of the conductivity. In grains of 100 nm, whose walls scatter every phonon, it is 1.64 W/(m K), or 88% as much. That includes 0.33 W/(m K) of tunnelling, which was calculated again with the walls' scattering added to the modes' widths. Of the heat in those grains, tunnelling aside, half is carried below 37 cm⁻¹ and nine tenths below 68, and the lowest three branches carry 43%. With tunnelling, the conductivity within such a grain is 1.71 W/(m K) along a, 1.55 along b and 1.71 along c. Tunnelling isn't calculated again for the mean values without four-phonon scattering and with one isotope of each element, but is held at 0.33 W/(m K).", "By the fitted force constants, the lowest optical mode at Γ is 43 cm⁻¹, with 43% of its kinetic energy on Rb (23% on Rb1 and 20% on Rb2), 32% on I and 25% on Br; and the lowest mode of the waves that double the cell, at the zone-boundary point q = (1, 0, 0) ≡ (0, 1, 0), is 23 cm⁻¹, with 44% of its kinetic energy on Rb (32% on Rb1 and 13% on Rb2), 28% on Br (14% on Br1) and 28% on I. Under 40 cm⁻¹ the fit can be off by tens of cm⁻¹, and can hide a weak instability. A mode can be low because its atoms are heavy, so these shares needn't show which atom is held most loosely.", "A separate calculation of its harmonic spectrum, by frozen waves, found no imaginary mode at its own wavevectors."]}, "run_times": {"this_property": ["Drawing of randomly displaced supercells: 1 s on 4 vCPUs (AMD EPYC).", "r²SCAN+rVV10 single point, 120 runs: from 8 s (48 atoms, 2 k-points) to 40 s (60 atoms, 4 k-points) on 16 vCPUs (Intel Xeon), summing to 33 min.", "r²SCAN+rVV10 single point, 2 runs (36 atoms, 2 k-points): 16 s each on 4 vCPUs (AMD EPYC).", "r²SCAN DFPT permittivity and Born charges with their ground state (12 atoms, 3×3×3 k-mesh, further k-points of its own for the field's response): 19 s on 16 vCPUs (Intel Xeon).", "phono3py and FourPhonon, phonon Boltzmann transport with three-phonon scattering and randomly sampled four-phonon processes, after a fit of force constants to given forces (12 atoms, 810 three-phonon q-points): 6.0 min on 16 vCPUs (Intel Xeon).", "Together these used 11 vCPU-hours."]}}